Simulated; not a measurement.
{"material": "amorphous Hf₀.₉Zr₀.₁O₂ on Si", "family": "amorphous insulators on silicon, germanium and other cubic channels", "design": {"channel": "Si", "host": "Hf", "guest": "Zr", "share": 0.1, "nitrogen": 0}, "what": "band alignment of amorphous Hf₀.₉Zr₀.₁O₂ and Si(001), as the mean of 10 stacks", "method": "A stack is periodic, with two abrupt interfaces on Si(001), and has no native oxide, interlayer, hydrogen or fixed charge. The insulator has just enough extra anions to take the electrons of the faces' cut bonds. The insulator was melted and quenched between the faces by the learned potential PET-MAD, with every mass set to 25 u, under restraints that keep the channel whole, its back bonds free of anions, the anions apart and the film unpolarised. Then r²SCAN relaxed it for up to about eight steps at one k-point, with the channel's inner planes held, and lined up the two sides by the potentials at their atoms. The insulator's edges are medians over 6 cells of the glass alone, which PET-MAD quenched and r²SCAN relaxed. They are from PBE0 with 1/ε∞ of exact exchange, in one snapshot of PET-MAD's zero-point and 300 K vibrations. The channel's edges are HSE06's at r²SCAN's lattice, with the valence edge raised as spin–orbit coupling raises r²SCAN's. The code is our DFT code, but for the channel's lattice and spin–orbit shift and the glass's ε∞, which are VASP's. The optical permittivity is from r²SCAN in VASP.", "check_against_measurements": {"summary": "This method failed its check, against internal photoemission from one group on 12 channels and photoemission from seven groups on silicon. Between channels, a change in the insulator's conduction edge over the channel's valence edge was 0.68 eV off (root mean square), where 0.5 was allowed and predicting no change gives 0.70. A change of insulator was 0.69 eV off for electrons, against 0.64, and 0.87 for holes, against 0.92. Without silica, both were about twice as far off as predicting no change. Against internal photoemission, the conduction edges of insulators other than silica lay 0.5 eV too low on silicon, on average, and 0.5 eV too high on germanium. Barriers for holes were 0.7 eV too high on average, and Al₂O₃'s and HfO₂'s on silicon 0.9 to 2.3 eV too high. Nine of the alloy channels weren't compared, SiGe among them. The channel's gap, which the barrier for electrons subtracts, is unchecked, as are the density, the permittivity and the bonds.", "properties": {}}, "caveats": ["The potential feels no long-range field, and it sets where the ions near the interface end up, and so the interface's dipole. Melting eight pairs again in r²SCAN moved their mean barriers by up to 0.7 eV, and the standard errors leave that out.", "A stack has a gap if r²SCAN gives it over 0.3 eV at its one k-point. The others are averaged in, and the mean is unsound if they are the majority.", "By our own rule, a cell is partly crystallised if its cations' strongest Bragg peak is over half a perfect crystal's. Glassy ones have 0.15 to 0.4 of it, and some lie between.", "The hybrid's gaps of these glasses can miss those of real films by about 2 eV either way. Silica's is 9.9 eV against a measured 8.9 (Afanas'ev and Stesmans, 2000)."], "against_photoemission": "This very pair wasn't compared. In the check's HfO₂ on Si, the insulator's conduction edge over the channel's valence edge is 0.65 eV below the median of 3 series of measurements (whose values span 0.1 eV), and the barrier for holes is 1.12 eV above the median of 6 series of measurements (whose values span 0.6 eV). In the check's Hf₀.₉Si₀.₁O₂ on Si, the insulator's conduction edge over the channel's valence edge is 0.25 eV below one group's measured value, and the barrier for holes is 0.63 eV above one group's measured value. This design may miss by another amount.", "percent_of_stacks_with_a_gap": 100.0, "channel_gap_ev": 1.117, "values": {"electron_barrier_ev": 1.395, "hole_barrier_ev": 3.613, "insulator_gap_ev": 6.125, "density_g_cm3": 8.398, "optical_permittivity": 4.052}, "standard_errors_of_sampling": {"electron_barrier_ev": 0.09, "hole_barrier_ev": 0.086, "insulator_gap_ev": 0.081, "density_g_cm3": 0.101, "optical_permittivity": 0.05}, "standard_deviation_between_stacks_ev": 0.224, "with_the_glass_edges_from": {"r2scan": {"electron_barrier_ev": 0.773, "hole_barrier_ev": 2.674}, "hse06": {"electron_barrier_ev": 1.169, "hole_barrier_ev": 3.376}, "dielectric_dependent_pbe0_at_rest": {"electron_barrier_ev": 1.513, "hole_barrier_ev": 3.772}}, "partly_crystallised_but_counted_with_the_rest": {"stacks": "1 of 10", "cells_of_the_glass": "0 of 6"}, "definitions": "The barrier for holes is the channel's valence edge less the insulator's, and that for electrons is the insulator's conduction edge less the channel's. By our own rule, the glass's valence edge passes over one filled level for every 20 anions, which in oxides usually puts it 0.2 to 0.7 eV under the highest, and with nitrogen can put it further. Its conduction edge passes over up to as many empty levels that are spread over fewer than ten atoms.", "run_times": ["r²SCAN and HSE06 on the channel's crystal in our DFT code (8 atoms): 26 s on 16 vCPUs (Intel Xeon).", "melt, quench and vibrations of the glass with PET-MAD, 6 runs (99 atoms): 1,699 to 2,197 s each on 4 vCPUs (AMD EPYC).", "r²SCAN relaxation of the glass in our DFT code, 6 runs (99 atoms): 256 to 1,039 s each on 16 vCPUs (AMD EPYC, Intel Xeon).", "levels of the glass in our DFT code, once with HSE06 and twice with dielectric-dependent PBE0, 6 runs (99 atoms): 452 to 1,726 s each on 16 vCPUs (AMD EPYC, Intel Xeon).", "melt and quench of the insulator on the channel with PET-MAD, 10 runs (215 atoms): 509 to 4,588 s each on 16 vCPUs (AMD EPYC, Intel Xeon).", "r²SCAN relaxation of the stack in our DFT code, 10 runs (215 atoms): 148 to 418 s each on 16 vCPUs (AMD EPYC, Intel Xeon)."]}